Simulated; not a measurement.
{"formula": "HgCd2Te3", "space_group": "Cmc2_1", "property": "point defect", "of": {"defect": "Te on Cd's site"}, "method": {"name": "r²SCAN+rVV10 supercell at one k-point, searched from several starting structures in PBEsol, corrected for its size, and set against HSE06's band edges", "program": "VASP 6.6.1, with our DFT code for the band edges and the permittivity, and pydefect 0.10.1 for the correction"}, "notes": ["Charges from +4 to −2 were calculated, in a supercell of 48 atoms whose images lie 11.0 Å apart. There, at one mean-value k-point, away from Γ, VASP relaxed 26 defect structures with PBEsol, and then, with r²SCAN+rVV10, the best at each charge that the defect held. A relaxation stops, often at its first step in the second functional, once it is predicted to gain under 4 meV more in the first or 8 meV in the second, and that gain is counted. One that runs out of steps may have up to 50 meV left. The size correction (after Kumagai and Oba) uses a static permittivity of 12.5 to 13.5 by axis.", "The remaining notes are on the crystal's structure and ground state.", "The ground state's two gaps alone don't show whether spin–orbit coupling has inverted the bands.", "Without spin–orbit coupling, a narrow gap in r²SCAN+rVV10 of a compound of Sb, Te, Hg or Tl can be too wide as well as too narrow.", "With spin–orbit coupling a gap in r²SCAN+rVV10 is usually too narrow, unless the bands are inverted, so it needn't be nearer the real one than the gap without."], "caution": "Some of these results are doubtful; see the notes after them.", "values": {"host_band_gap_eV": 1.06, "stable_charges": [2, 1, 0, -2], "transition_levels": [{"charges": "+2/+1", "above_valence_band_eV": 0.12, "below_conduction_band_eV": 0.94}, {"charges": "+1/0", "above_valence_band_eV": 0.2, "below_conduction_band_eV": 0.86}, {"charges": "0/-2", "above_valence_band_eV": 1.01, "below_conduction_band_eV": 0.05}], "formation_energy_with_fermi_level_at_valence_band_top_eV": {"+2": 0.91, "+1": 1.03, "0": 1.23, "-1": 2.37, "-2": 3.26}, "formation_energy_with_fermi_level_in_mid_gap_eV": 1.23, "growth_for_these_energies": {"favours_the_defect": "most", "chemical_potentials_from_elements_at_0_K_eV": {"Te": 0.0, "Cd": -1.03}, "in_equilibrium_with": ["the phases into which the crystal would decompose, in its place", "elemental Te", "solid CdTe from the Materials Project"]}, "opposite_growth": {"chemical_potentials_from_elements_at_0_K_eV": {"Te": -0.32, "Cd": -0.71}, "in_equilibrium_with": ["the phases into which the crystal would decompose, in its place", "elemental Hg", "solid CdTe from the Materials Project", "solid HgTe from the Materials Project"], "adds_to_formation_energy_eV": 0.65}, "unpaired_electrons": {"+2": 0, "+1": 1, "0": 0, "-2": 0}, "capture_of_a_carrier": {"charge_before": 1, "captures": "electron", "zero_phonon_line_eV": 0.86, "relaxation_energy_eV": 0.57, "mean_phonon_energy_meV": 10, "huang_rhys_factor": 57.6, "classical_barrier_to_nonradiative_capture_eV": 0.04, "emission_peak_if_radiative_eV": null, "emission_width_at_300_K_eV": null}}, "structure": {"cell": {"a": 13.802, "b": 7.971, "c": 7.563}, "sites": [["Hg", "4a", 0, 0.1668, 0], ["Cd", "8b", 0.1669, 0.3333, 0.4988], ["Te", "4a", 0, 0.167, 0.374], ["Te", "8b", 0.1669, 0.3338, 0.8723]], "relaxed_in": "r²SCAN+rVV10", "starting_structure": "a calculated one from the Open Quantum Materials Database"}, "ground_state": {"method": "r²SCAN+rVV10", "program": "our DFT code", "energy_above_hull_meV_per_atom": 8, "magnetic_order": "none"}, "notes_on_the_results": {"notes": ["Aligned by the mean electrostatic potential, HSE06's valence-band top lies 0.21 eV below r²SCAN+rVV10's, and its conduction-band bottom 0.20 eV above r²SCAN+rVV10's, whose gap is 0.65 eV with the supercell's settings. These values leave out spin–orbit coupling, which narrows the ground state's gap by 0.25 eV. Unless it is said below, a deep level stays put while those edges move, so its depth changes by that edge's shift.", "The level (0/−2) takes more than one electron at once (negative U), and there the charge −1 lies 0.12 eV higher.", "At a charge of +2, it has 4 Te at 2.93 to 3.00 Å, where Cd had 4 Te at 2.82 Å. At a charge of +1, with one unpaired electron and 79% of the atoms' spin on two Te, it has 4 Te at 2.92 to 3.37 Å, where Cd had 4 Te at 2.82 Å, and lies 0.6 Å off the site. At a charge of 0, it has 3 Te at 2.93 Å, where Cd had 4 Te at 2.82 Å (of which 1 Te is now 3.69 Å away), and lies 1.1 Å off the site. At a charge of −2, it has 2 Te at 2.94 to 3.06 Å and 2 Cd at 2.97 Å, where Cd had 4 Te at 2.82 Å (of which 2 Te are now 3.77 to 3.93 Å away), and lies 1.9 Å off the site, and one Te atom has moved 1.4 Å away from the defect's site.", "These energies put the crystal 8 meV per atom above its competing phases of other formulas, which is within the functional's error, so it is taken as level with them, which narrows the chemical potentials' range or fixes them.", "At a charge of +1 the defect can capture an electron from the conduction-band bottom, which frees 0.86 eV. The atoms then move, by 20.3 amu^½ Å in mass-weighted distance, and give 0.57 eV to phonons, so the emission peaks at 0.28 eV. Of that relaxation, 0.06 eV is the correction for the cell's size, mostly for the ions' polarisation beyond it. The motion and its forces are only those within the cell. By the forces that set off that motion, the phonons' mean energy is 10 meV, and so the Huang–Rhys factor is 58. That makes the band 0.18 eV wide at half its height in the cold, and 0.41 eV at 300 K. The two states' parabolas cross 0.04 eV up, which is the classical barrier to capture without light. Any error in HSE06's gap passes into these energies. Stiff modes rule the phonons' mean energy, so the Huang–Rhys factor is a lower bound. By these energies so much of what the capture frees goes to phonons that it would hardly give light, so its peak and width are only for information. In our tests in GaN, this method's emission peaks were 0.15 to 0.9 eV too low.", "That near the valence-band top, and at so high a charge, (+2/+1) may not lie in the gap at all, given the error of the correction for the cell's size. That near the conduction-band bottom, and at so high a charge, (0/−2) may not lie in the gap at all, given the error of the correction for the cell's size.", "The level (+2/+1) lies inside r²SCAN's own valence band, and would leave the gap if it moved with that edge to HSE06's. The level (+1/0) lies inside r²SCAN's own valence band, and would leave the gap if it moved with that edge to HSE06's. The level (0/−2) lies inside r²SCAN's own conduction band, and would leave the gap if it moved with that edge to HSE06's. The charge +1 is stable by only 0.04 eV, which is within this method's error, so it may not be stable at all. Only the nearest neighbours are listed, so longer bonds may be left out.", "Another form of this crystal is 4 meV per atom lower, so this one may be unstable to a distortion that this supercell can't hold."], "on_the_method": {"known_error": "This sort of defect wasn't checked systematically, but donors' levels deeper than 0.1 eV were 0.4 eV from measured ones on average, and anion vacancies' 0.6 eV; formation energies were 0.5 eV off for Schottky and Frenkel pairs, nearly all in halides, and a like calculation of neutral oxygen vacancies was 0.8 eV off."}}, "run_times": {"this_property": ["Our DFT code, r²SCAN single point, 2 runs (12 atoms): 16 s (3×3×3 k-mesh) and 32 s (90 k-points) on 4 vCPUs (AMD EPYC).", "Our DFT code, r²SCAN single point with band energies (12 atoms, 60 k-points, bands at 70 k-points): 29 s on 16 vCPUs (AMD EPYC).", "Our DFT code, r²SCAN single point with band energies (12 atoms, 60 k-points, bands at 4 k-points): 26 s on 4 vCPUs (AMD EPYC).", "Our DFT code, HSE06 single point (12 atoms, 36 k-points): 2.9 min on 16 vCPUs (AMD EPYC).", "Our DFT code, r²SCAN single point with band energies (12 atoms, 60 k-points, bands at 4 k-points): 28 s on 4 vCPUs (AMD EPYC).", "Our DFT code, r²SCAN DFPT Γ-point phonons, permittivity and Born charges with their ground state (12 atoms, 90 k-points, further k-points of its own for the field's response): 3.2 min on 16 vCPUs (AMD EPYC).", "pydefect, finite-size charge corrections, 26 runs: 2 to 3 s each on 4 vCPUs, summing to 60 s.", "Its runs, timed or not, include those on the perfect crystal, and any on an element, but not those behind its hull of competing phases."]}}